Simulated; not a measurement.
{"material": "amorphous Nb₂Si₂O₉ on 4H-SiC", "family": "amorphous insulators on GaN and silicon carbide", "design": {"channel": "4H-SiC", "host": "Nb", "guest": "Si", "share": 0.5, "nitrogen": 0}, "what": "one cell of amorphous Nb₂Si₂O₉", "formula": "Nb16O72Si16", "method": "Quenched from the melt with the learned potential PET-MAD, which also gave the vibrations, and relaxed with its cell in r²SCAN (our DFT code). The gap with vibrations is from one snapshot, so its difference from the gap at rest is noisy. A gap is at Γ. It passes over one filled level for every 20 anions, and up to as many empty ones that are spread over fewer than ten atoms. The number of empty levels that are passed over is 2 in r²SCAN, 2 in HSE06, and in dielectric-dependent PBE0 2 at rest and 1 in the snapshot. So those four gaps may not all end on the same level. With 1 empty level passed over in each, and the same filled ones, the gaps would be 3.93, 5.02, 6.50 and 6.05 eV. Our DFT code is version 0.2.0, and VASP is version 6.6.1, in our patched build r10. PET-MAD gives forces in two ways, as the gradient of its energy and by a quicker direct prediction, which needn't agree with it. This cell was quenched with the gradient, and the glasses in the method's own check against measurements with the direct forces. The optical permittivity is from r²SCAN in VASP.", "check_against_measurements": {"summary": "Barriers for holes were compared with 18 photoemission values from three groups, mostly of simple oxides on GaN. A change of insulator within one group's values was 0.63 eV off, against 1.03 eV for predicting no change, but among the metal oxides alone it was hardly better than predicting no change. Barriers for electrons failed the same check (1.6 eV off, no better than no change), and oxynitrides, the interface's own dipole and the other properties are unchecked.", "properties": {"barrier for holes": {"bar": "missed, with an error in a change of 0.63 eV, where 0.5 was allowed and predicting no change gives 1.03", "least_change_taken_as_resolved": "0.65 eV"}}, "failed": {"barrier for electrons": "an error in a change of 1.63 eV, against a bar of 0.50 and 1.60 for predicting no change"}}, "known_limit": "Against 12 measured cases on GaN and SiC, ten of this method's conduction edges were within about 0.8 eV, as often high as low. MgO's was about 3 eV too low, and that of an oxide of Al and Ti 1.5 eV too high. So a change in the barrier for electrons between insulators was no better than predicting none.", "caveats": ["By our own rule, a cell is partly crystallised if its cations' strongest Bragg peak is over half a perfect crystal's. Glassy ones have 0.15 to 0.4 of it, and some lie between.", "The hybrid's gaps of these glasses can miss those of real films by about 2 eV either way. Silica's is 9.9 eV against a measured 8.9 (Afanas'ev and Stesmans, 2000), and MgO's barriers on GaN are 2.3 eV for holes and 0.1 for electrons, against a measured 1.2 and 2.8 (Supardan and colleagues, 2019)."], "quench_ps": 13.8, "partly_crystallised": false, "density_g_cm3": 3.099, "optical_permittivity_zz": 3.073, "gap_ev": {"r2scan": 3.981, "hse06": 5.075, "dielectric_dependent_pbe0": 6.559, "dielectric_dependent_pbe0_with_vibrations": 6.048}, "cations": {"Nb": {"anions_around": 5.312, "median_bond_angstrom": 1.93}, "Si": {"anions_around": 4.062, "median_bond_angstrom": 1.619}}, "largest_force_left_ev_angstrom": 0.044, "structure_from_learned_potential": {"lattice_angstrom": [[11.9, 0.0, 0.0], [0.0, 11.9, 0.0], [0.0, 0.0, 11.9]], "sites_fractional": [["Nb", 0.3132, 0.94, 0.8501], ["Nb", 0.9694, 0.2661, 0.4233], ["O", 0.0788, 0.323, 0.5262], ["O", 0.2235, 0.8288, 0.7794], ["O", 0.0037, 0.4658, 0.7318], ["O", 0.1529, 0.1991, 0.1337], ["O", 0.9119, 0.2341, 0.2671], ["Si", 0.8429, 0.7001, 0.1986], ["O", 0.4996, 0.5888, 0.5959], ["O", 0.5457, 0.0113, 0.5767], ["Nb", 0.2318, 0.3182, 0.5645], ["O", 0.5332, 0.9539, 0.325], ["O", 0.313, 0.6786, 0.1194], ["Si", 0.5679, 0.7057, 0.5791], ["Nb", 0.2991, 0.2663, 0.114], ["Nb", 0.5159, 0.0773, 0.2239], ["O", 0.4113, 0.2402, 0.8095], ["O", 0.7007, 0.4879, 0.9771], ["O", 0.2314, 0.1906, 0.6638], ["O", 0.7023, 0.5426, 0.3512], ["O", 0.6853, 0.3394, 0.4169], ["Nb", 0.3888, 0.5046, 0.6765], ["Si", 0.2281, 0.7457, 0.0387], ["O", 0.5925, 0.1307, 0.7686], ["Si", 0.7632, 0.4236, 0.3416], ["O", 0.9073, 0.1329, 0.0967], ["O", 0.094, 0.2945, 0.8447], ["Si", 0.437, 0.9321, 0.5907], ["O", 0.8169, 0.6494, 0.0745], ["O", 0.0731, 0.1566, 0.3553], ["O", 0.5609, 0.9987, 0.0953], ["O", 0.2856, 0.3144, 0.9704], ["O", 0.3057, 0.6241, 0.7398], ["O", 0.7211, 0.9097, 0.9715], ["Si", 0.4027, 0.707, 0.2231], ["O", 0.2661, 0.3886, 0.7203], ["Si", 0.3963, 0.9303, 0.3461], ["Si", 0.0011, 0.5839, 0.6656], ["O", 0.6212, 0.7066, 0.9866], ["O", 0.9739, 0.8958, 0.9877], ["O", 0.9107, 0.8168, 0.1844], ["O", 0.783, 0.6425, 0.8543], ["Si", 0.9773, 0.3519, 0.7995], ["Si", 0.7483, 0.375, 0.9177], ["O", 0.8836, 0.3818, 0.895], ["O", 0.7527, 0.0407, 0.6324], ["O", 0.3614, 0.8067, 0.3082], ["Si", 0.202, 0.6946, 0.7949], ["O", 0.6761, 0.146, 0.2136], ["O", 0.3716, 0.9708, 0.7029], ["O", 0.2887, 0.4783, 0.5275], ["O", 0.6133, 0.7152, 0.4517], ["O", 0.7273, 0.7361, 0.2607], ["Nb", 0.7846, 0.2297, 0.15], ["O", 0.6769, 0.3453, 0.8058], ["Nb", 0.0396, 0.5853, 0.376], ["Si", 0.7268, 0.6215, 0.9762], ["O", 0.7627, 0.3777, 0.2132], ["O", 0.3368, 0.6017, 0.3075], ["O", 0.8359, 0.8325, 0.7684], ["Si", 0.0163, 0.8624, 0.1149], ["O", 0.6707, 0.7143, 0.669], ["O", 0.8631, 0.0681, 0.8345], ["Nb", 0.5409, 0.2876, 0.7389], ["O", 0.1986, 0.6688, 0.9287], ["O", 0.5104, 0.1867, 0.3595], ["O", 0.2701, 0.8677, 0.991], ["O", 0.3127, 0.386, 0.2083], ["O", 0.4788, 0.8041, 0.6055], ["Nb", 0.2464, 0.2431, 0.8157], ["Si", 0.7879, 0.707, 0.7357], ["Si", 0.6372, 0.6602, 0.3295], ["O", 0.143, 0.4674, 0.339], ["O", 0.2518, 0.0853, 0.8722], ["O", 0.4316, 0.1877, 0.1271], ["O", 0.1124, 0.769, 0.1071], ["O", 0.8897, 0.4108, 0.3967], ["O", 0.2979, 0.2849, 0.4325], ["O", 0.9157, 0.6108, 0.2709], ["O", 0.3575, 0.0312, 0.2613], ["O", 0.1113, 0.7084, 0.3648], ["O", 0.4685, 0.4256, 0.3838], ["Nb", 0.5593, 0.8559, 0.0167], ["Nb", 0.0326, 0.1286, 0.2026], ["Nb", 0.308, 0.4642, 0.3577], ["O", 0.481, 0.4479, 0.7836], ["O", 0.0095, 0.027, 0.6501], ["O", 0.9222, 0.2616, 0.7156], ["O", 0.4663, 0.8972, 0.8971], ["O", 0.7314, 0.2731, 0.0081], ["O", 0.4732, 0.8002, 0.1273], ["O", 0.8834, 0.1801, 0.5093], ["Nb", 0.5364, 0.3033, 0.4517], ["Nb", 0.8944, 0.1101, 0.6712], ["O", 0.3636, 0.9463, 0.4771], ["O", 0.0312, 0.5665, 0.5355], ["Nb", 0.8498, 0.9278, 0.8935], ["O", 0.8781, 0.6415, 0.6605], ["Si", 0.6292, 0.0923, 0.643], ["O", 0.0865, 0.6659, 0.7317], ["O", 0.0587, 0.9749, 0.1807], ["O", 0.6133, 0.2205, 0.59], ["O", 0.4557, 0.3454, 0.6014], ["O", 0.5256, 0.6478, 0.2549]]}, "structure_after_r2scan": {"lattice_angstrom": [[11.953, 0.391, -0.331], [0.391, 11.826, 0.137], [-0.331, 0.137, 11.73]], "sites_fractional": [["Nb", 0.2945, 0.9408, 0.8308], ["Nb", 0.98, 0.2547, 0.4314], ["O", 0.1009, 0.3185, 0.5131], ["O", 0.2046, 0.8318, 0.7605], ["O", 0.9824, 0.4711, 0.7278], ["O", 0.1646, 0.1787, 0.1534], ["O", 0.9393, 0.247, 0.2634], ["Si", 0.8374, 0.6989, 0.1957], ["O", 0.5067, 0.5901, 0.6033], ["O", 0.544, 0.9893, 0.5947], ["Nb", 0.2537, 0.3168, 0.5669], ["O", 0.532, 0.9574, 0.3105], ["O", 0.3231, 0.6845, 0.1053], ["Si", 0.5597, 0.7102, 0.5753], ["Nb", 0.317, 0.2363, 0.1448], ["Nb", 0.5502, 0.0848, 0.2122], ["O", 0.4202, 0.2439, 0.8314], ["O", 0.702, 0.4893, 0.9692], ["O", 0.2539, 0.1945, 0.6685], ["O", 0.7034, 0.54, 0.352], ["O", 0.6712, 0.3485, 0.4551], ["Nb", 0.3962, 0.5097, 0.678], ["Si", 0.2236, 0.7472, 0.0254], ["O", 0.5971, 0.1164, 0.7808], ["Si", 0.7493, 0.4107, 0.3676], ["O", 0.9162, 0.1203, 0.1102], ["O", 0.1003, 0.3064, 0.8441], ["Si", 0.4234, 0.936, 0.5757], ["O", 0.8081, 0.6515, 0.0704], ["O", 0.0784, 0.128, 0.3741], ["O", 0.5613, 0.0038, 0.0795], ["O", 0.2838, 0.2776, 0.9937], ["O", 0.3001, 0.6282, 0.7298], ["O", 0.7161, 0.9049, 0.9706], ["Si", 0.402, 0.7252, 0.2143], ["O", 0.2675, 0.3937, 0.7211], ["Si", 0.3949, 0.9586, 0.321], ["Si", 0.9865, 0.5884, 0.6575], ["O", 0.612, 0.7076, 0.9663], ["O", 0.9683, 0.9007, 0.9936], ["O", 0.9102, 0.8085, 0.1832], ["O", 0.7836, 0.6415, 0.8466], ["Si", 0.9746, 0.3544, 0.7978], ["Si", 0.7541, 0.3723, 0.9195], ["O", 0.8863, 0.3775, 0.8971], ["O", 0.7522, 0.0388, 0.6322], ["O", 0.3529, 0.8377, 0.2817], ["Si", 0.1925, 0.6974, 0.7811], ["O", 0.7082, 0.1168, 0.2198], ["O", 0.3482, 0.9692, 0.6811], ["O", 0.2947, 0.4833, 0.5191], ["O", 0.617, 0.7146, 0.4543], ["O", 0.7247, 0.7366, 0.26], ["Nb", 0.7986, 0.2223, 0.1629], ["O", 0.6811, 0.3339, 0.808], ["Nb", 0.0414, 0.5898, 0.3728], ["Si", 0.7233, 0.6229, 0.9647], ["O", 0.7414, 0.3497, 0.2448], ["O", 0.334, 0.6243, 0.3051], ["O", 0.829, 0.839, 0.771], ["Si", 0.0159, 0.8536, 0.121], ["O", 0.6553, 0.7372, 0.6734], ["O", 0.8413, 0.0797, 0.8415], ["Nb", 0.542, 0.2782, 0.752], ["O", 0.1952, 0.6691, 0.9169], ["O", 0.5365, 0.1852, 0.357], ["O", 0.2543, 0.8705, 0.9754], ["O", 0.3097, 0.367, 0.2223], ["O", 0.4531, 0.8008, 0.5754], ["Nb", 0.254, 0.2537, 0.8274], ["Si", 0.7805, 0.7189, 0.7318], ["Si", 0.639, 0.663, 0.3307], ["O", 0.1508, 0.4787, 0.3285], ["O", 0.2438, 0.0893, 0.8608], ["O", 0.4743, 0.2126, 0.1312], ["O", 0.1132, 0.7578, 0.1005], ["O", 0.8795, 0.3914, 0.4183], ["O", 0.3414, 0.2723, 0.4495], ["O", 0.9118, 0.6007, 0.2687], ["O", 0.3641, 0.0712, 0.2352], ["O", 0.0975, 0.7181, 0.3638], ["O", 0.4702, 0.4321, 0.3764], ["Nb", 0.5538, 0.8593, 0.0025], ["Nb", 0.0489, 0.1126, 0.2165], ["Nb", 0.3143, 0.483, 0.3517], ["O", 0.4819, 0.4494, 0.7974], ["O", 0.005, 0.0134, 0.6915], ["O", 0.9259, 0.2596, 0.7166], ["O", 0.4501, 0.9003, 0.8822], ["O", 0.7437, 0.2758, 0.019], ["O", 0.4743, 0.8101, 0.116], ["O", 0.8977, 0.1649, 0.5127], ["Nb", 0.5232, 0.297, 0.4564], ["Nb", 0.8908, 0.1084, 0.6793], ["O", 0.3648, 0.9791, 0.4527], ["O", 0.0191, 0.5634, 0.5296], ["Nb", 0.84, 0.9346, 0.8967], ["O", 0.8646, 0.6573, 0.6471], ["Si", 0.6244, 0.0763, 0.6526], ["O", 0.0764, 0.6638, 0.7213], ["O", 0.0667, 0.955, 0.1945], ["O", 0.5896, 0.204, 0.5981], ["O", 0.4552, 0.3525, 0.6158], ["O", 0.5228, 0.6589, 0.2572]]}, "run_times": ["r²SCAN and HSE06 on the channel's crystal in our DFT code (8 atoms): 8 s on 16 vCPUs (Intel Xeon).", "melt and quench of the insulator on the channel with PET-MAD, 10 runs (284 atoms): 735 to 2,336 s each on 16 vCPUs (AMD EPYC, Intel Xeon).", "r²SCAN relaxation of the stack in our DFT code, 10 runs (380 atoms): 230 to 624 s each on 16 vCPUs (AMD EPYC, Intel Xeon).", "melt, quench and vibrations of the glass with PET-MAD, on its energy's gradient, 6 runs (104 atoms): 1,958 to 2,135 s each on 4 vCPUs (Intel Xeon).", "r²SCAN relaxation of the glass in our DFT code, 6 runs (104 atoms): 126 to 1,464 s each on 16 vCPUs (AMD EPYC, Intel Xeon).", "levels of the glass in our DFT code, once with HSE06 and twice with dielectric-dependent PBE0, 6 runs (104 atoms): 241 to 674 s each on 16 vCPUs (AMD EPYC, Intel Xeon)."]}